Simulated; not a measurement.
{"formula": "Mg4P6N12Se", "space_group": "I-43m", "property": "surface energy and band edges", "of": {"face": "(1 1 0)", "termination": "half a plane of P, with 2 N at 0.38 Å beneath it as cut"}, "method": {"name": "r²SCAN on a slab, with HSE06 for the band edges that are marked so", "program": "dft", "known_error": "In our tests on ten faces, ionisation energies were on average 0.4 eV off in HSE06 and 0.8 in r²SCAN, and up to 1.1 and 1.7 too low (MgO), and seven faces' affinities 0.3 and 0.4 eV off on average, and up to 0.9 and 1.2; the surface energy is untested."}, "notes": ["The band edges are the crystal's own, and leave out the face's states in the gap.", "The cut leaves half of one plane on each side, and a face that ends in a whole plane can have very different values.", "The cut breaks 8.2 Mg–N (2.06 Å) and 8.2 P–N (1.63 Å) bonds per nm², for the two new faces together.", "The slab is bare and stoichiometric. A learned potential (PET-OMat) chose its cut and starting positions, from which r²SCAN relaxed it, with its middle held. A reconstruction may have been missed.", "The remaining notes are on the crystal's structure and ground state.", "The gap in r²SCAN is typically 20 to 30% too narrow, by our tests."], "caution": "Some of these results are doubtful; see the notes after them.", "values": {"surface_energy_J_per_m2": 2.52, "ionisation_energy_eV": 7.07, "electron_affinity_eV": 1.52, "ionisation_energy_hse06_eV": 7.58, "electron_affinity_hse06_eV": 1.28, "gap_at_face_eV": 1.87, "filled_surface_states_above_valence_top_eV": 1.53, "empty_surface_states_below_conduction_bottom_eV": 2.15, "tensile_surface_stress_averaged_over_directions_N_per_m": -0.1, "outer_atoms_move_out_from_slab_middle_A": {"P": 0.04}}, "structure": {"cell": {"a": 8.331}, "sites": [["Mg", "8c", 0.177, 0.177, 0.177], ["P", "12d", 0.25, 0.5, 0], ["N", "24g", 0.1436, 0.1436, 0.4202], ["Se", "2a", 0, 0, 0]], "relaxed_in": "r²SCAN", "starting_structure": "a guess, made by putting other elements into another crystal's structure, and relaxing or resizing it with learned potentials", "slab": {"atoms": 138, "thickness_A": 17.7, "surface_cell": {"a": 8.33, "b": 11.78, "gamma": 90.0}}}, "ground_state": {"method": "r²SCAN", "program": "dft", "energy_above_hull_meV_per_atom": 0, "magnetic_order": "none"}, "notes_on_the_results": {"notes": ["Relaxing forms new N–N bonds of 1.71 Å.", "It moves Mg atoms by up to 1.7 Å, so the values are of a face that has rearranged, and may no longer end as it was cut.", "The face's states suggest that broken P–N bonds are left dangling, and a face that rebonds can have a far lower energy and other band edges.", "The surface stress isn't converged with thickness: a thinner slab gives 0.1 N/m.", "Another cut of this face, which the learned potential puts about as low or lower, wasn't calculated to the end or failed a check."]}, "run_times": {"this_property": ["The learned potential PET-OMat, first guess at the structure, which DFT may not use (23 atoms): 10 s on 4 vCPUs (AMD EPYC).", "The learned potential PET-OMat, screening and relaxations of candidate slabs, 4 runs: from 2.0 min (at most 128 atoms, 1 face) to 7.6 min (at most 128 atoms, 6 faces) on 16 vCPUs, summing to 19 min.", "r²SCAN single point, 20 runs: from 18 s (69 atoms, 9 k-points, cell with vacuum) to 7.9 min (138 atoms, 40 k-points, cell with vacuum) on 16 vCPUs, summing to 34 min.", "r²SCAN single point, 4 runs: from 12 s (23 atoms, 54 k-points) to 42 s (69 atoms, 4 k-points, cell with vacuum) on 4 vCPUs (Intel Xeon), summing to 89 s.", "r²SCAN relaxation in a fixed cell, 7 runs (cell with vacuum): from 20 s (69 atoms, 4 k-points, 6 steps) to 6.9 min (138 atoms, 20 k-points, 8 steps) on 16 vCPUs, summing to 15 min.", "r²SCAN single point with band energies, 2 runs (cell with vacuum): 79 s (115 atoms, 9 k-points, bands at 16 k-points) and 2.3 min (138 atoms, 6 k-points, bands at 14 k-points) on 16 vCPUs (AMD EPYC).", "r²SCAN single point with band energies (23 atoms, 3×3×3 k-mesh, bands at 1 k-point): 8 s on 4 vCPUs (Intel Xeon).", "HSE06 single point with band energies (23 atoms, 3×3×3 k-mesh, bands at 2 k-points): 20 s on 16 vCPUs (AMD EPYC).", "HSE06 single point, 3 runs (cell with vacuum): from 78 s (69 atoms, 4 k-points) to 5.0 min (92 atoms, 6 k-points) on 16 vCPUs, summing to 8.7 min.", "Together these used 21 vCPU-hours.", "These runs were for 6 cuts of its faces together."]}}